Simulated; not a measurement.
{"formula": "Ba3La3Cu6O14", "space_group": "Fmm2", "property": "relaxed structure and formation energy", "method": {"name": "r²SCAN", "program": "dft", "known_error": "On oxides and halides in our tests, it missed measured formation enthalpies by 0.07 eV per atom and volumes by 1% on average. Its competing phases and elements may have used any of our builds. Put on one zero, their energies agreed within 0.13 meV per atom in nine of ten, but about one magnetic run in fifty ended in another state."}, "notes": ["A learned potential took the relaxation's first steps, and DFT finished it. No distortion of lower symmetry was looked for, except any that an order of spins or orbitals brings, so the crystal may be unstable against one.", "The hull is built from a list of measured and predicted phases of these elements, in the same method. Most of those were relaxed by a learned potential and then loosely by DFT, which in a few left the potential's cell as it was.", "In our tests the cohesive energies of 22 transition metals missed by 0.4 eV per atom on average, and a compound carries its elements' errors in proportion.", "The states at the Fermi level are averaged over about 0.1 eV.", "A label such as Ba1 counts that element's sites, in the structure's order.", "The formation energy is relative to bcc Ba, double hcp La, fcc Cu and O₂ molecules.", "The relaxed crystal is itself among the listed phases, one from the Materials Project.", "r²SCAN binds monovalent Cu in oxides too weakly against divalent Cu and the metal, by about 0.1 eV for each Cu atom in our test against measurement. So it makes Cu₂O unstable against CuO and Cu, though the real one is stable.", "Without a U, r²SCAN can turn an insulating oxide or halide with moments into a metal.", "r²SCAN can give a metal moments that are too large, or that the real one lacks, and can choose the wrong order."], "structure": {"cell": {"a": 7.709, "b": 7.852, "c": 23.353}, "sites": [["Ba", "4a", 0, 0, 0], ["Ba", "4a", 0, 0, 0.1808], ["Ba", "4a", 0, 0, 0.5019], ["La", "4a", 0, 0, 0.3403], ["La", "4a", 0, 0, 0.6819], ["La", "4a", 0, 0, 0.8406], ["Cu", "8b", 0.25, 0.25, 0.0927], ["Cu", "8b", 0.25, 0.25, 0.2637], ["Cu", "8b", 0.25, 0.25, 0.4169], ["O", "8b", 0.25, 0.25, 0.014], ["O", "8b", 0.25, 0.25, 0.1717], ["O", "8c", 0, 0.2419, 0.7687], ["O", "8c", 0, 0.2487, 0.4058], ["O", "8d", 0.2158, 0, 0.5987], ["O", "8d", 0.249, 0, 0.7706], ["O", "8d", 0.2506, 0, 0.407]], "relaxed_in": "r²SCAN", "before_relaxation": {"source": "a calculated one from the Materials Project", "space_group": "Fmm2", "cell": {"a": 7.766, "b": 7.963, "c": 23.592}, "sites": [["Ba", "4a", 0, 0, 0], ["Ba", "4a", 0, 0, 0.1817], ["Ba", "4a", 0, 0, 0.5024], ["La", "4a", 0, 0, 0.3398], ["La", "4a", 0, 0, 0.6829], ["La", "4a", 0, 0, 0.8406], ["Cu", "8b", 0.25, 0.25, 0.0934], ["Cu", "8b", 0.25, 0.25, 0.2643], ["Cu", "8b", 0.25, 0.25, 0.4165], ["O", "8b", 0.25, 0.25, 0.0141], ["O", "8b", 0.25, 0.25, 0.1728], ["O", "8c", 0, 0.2429, 0.7703], ["O", "8c", 0, 0.2486, 0.404], ["O", "8d", 0.2122, 0, 0.6007], ["O", "8d", 0.2455, 0, 0.7707], ["O", "8d", 0.2493, 0, 0.4064]]}}, "values": {"formation_energy_eV_per_atom": -2.131, "energy_above_hull_meV_per_atom": 12, "cohesive_energy_eV_per_atom": 5.25, "band_gap_eV": 0.0, "states_at_fermi_level_per_eV_per_atom": 0.06, "unenhanced_sommerfeld_coefficient_mJ_per_K2_per_mol_of_atoms": 0.14, "density_g_per_cm3": 6.74, "volume_Å3_per_atom": 13.59, "magnetic_order": "antiferromagnetic", "kind_of_order_is_decided_in_this_method": true, "net_moment_μB_per_formula_unit": 0.0, "dimensions_of_bonding": 3, "is_polar": true, "nearest_neighbours_Å": {"Cu–O": 1.84, "La–O": 2.47, "Ba–O": 2.76}, "neighbours": {"Ba1": "10 O at 2.77 to 3.18 Å", "Ba2 and Ba3": "10 O at 2.76 to 2.98 Å", "La1": "8 O (4 at 2.48, 2 at 2.53 and 2 at 2.63 Å) [LaO₈ cube]", "La2": "10 O at 2.56 to 2.82 Å", "La3": "8 O at 2.47 to 2.54 Å [LaO₈ cube]", "Cu1": "4 O (2 at 1.84 and 2 at 1.99 Å) [CuO₄ square, angles 86 to 94°]", "Cu2": "5 O (2 at 1.93, 2 at 1.97 and 1 at 2.15 Å) [CuO₅ square pyramid]", "Cu3": "5 O (2 at 1.94, 2 at 1.98 and 1 at 2.27 Å) [CuO₅ square pyramid]", "O1": "2 Cu at 1.84 and 2.27 Å (180° apart) and 4 Ba at 2.77 Å", "O2": "2 Cu at 1.84 and 2.15 Å (180° apart), 2 Ba at 2.76 Å and 2 La at 2.76 Å", "O3 and O6": "2 Cu at 1.93 to 1.97 Å (171 to 172° apart), 3 La at 2.52 to 2.82 Å and 1 Ba at 2.85 to 2.88 Å", "O4 and O7": "2 Cu at 1.94 to 1.98 Å (165 to 167° apart), 2 La at 2.47 to 2.49 Å and 2 Ba at 2.90 to 2.98 Å", "O5": "2 Cu at 1.99 Å (163° apart), 1 La at 2.56 Å and 3 Ba (1 at 2.81, 1 at 2.91 and 1 at 3.18 Å)"}, "shortest_distances_of_other_pairs_Å": {"La–Cu": 3.28, "Ba–Cu": 3.36, "Cu–Cu": 3.58, "La–La": 3.71, "Ba–La": 3.72, "Ba–Ba": 3.85}, "lowest_mixture_of_other_formulas": [{"formula": "Ba2LaCu4O8", "space_group": "Cmmm", "share_of_atoms": 0.705, "formation_energy_eV_per_atom": -1.875, "structure_is_by_analogy": true}, {"formula": "La4CuO7", "space_group": "C2/m", "share_of_atoms": 0.154, "formation_energy_eV_per_atom": -3.217, "structure_is_from": "Alexandria"}, {"formula": "Ba2LaCu3O6", "space_group": "P4/mmm", "share_of_atoms": 0.103, "formation_energy_eV_per_atom": -2.101, "structure_is_from": "the Materials Project"}, {"formula": "BaLa2CuO5", "space_group": "P4/mbm", "share_of_atoms": 0.038, "formation_energy_eV_per_atom": -2.884, "structure_is_from": "our own calculations"}], "energy_above_that_mixture_meV_per_atom": 12}, "notes_on_the_results": {"notes": ["Through its 10 O, Ba1 shares faces with 4 Ba, 1 La and 4 Cu, edges with 1 Ba and 4 Cu, and corners with 4 Ba and 6 La. Through its 10 O, Ba2 shares faces with 5 La and 4 Cu, edges with 1 Ba and 4 Cu, and corners with 6 Ba and 4 La. Through its 10 O, Ba3 shares faces with 4 Ba, 1 La and 4 Cu, edges with 1 La and 4 Cu, and corners with 6 Ba and 4 La. Through its 8 O, La1 shares faces with 2 Ba, edges with 4 La and 8 Cu, and corners with 4 Ba and 4 La. Through its 10 O, La2 shares faces with 4 Ba, 1 La and 4 Cu, edges with 1 Ba and 4 Cu, and corners with 2 Ba and 8 La. Through its 8 O, La3 shares faces with 1 Ba and 1 La, edges with 4 La and 8 Cu, and corners with 8 Ba. Through its 4 O, Cu1 shares edges with 6 Ba and 2 La, and corners with 4 Cu (Cu–O–Cu 163 to 180°). Through its 5 O, Cu2 shares faces with 2 Ba and 2 La, edges with 4 La, and corners with 5 Cu (Cu–O–Cu 171 to 180°). Through its 5 O, Cu3 shares faces with 4 Ba, edges with 4 La, and corners with 5 Cu (Cu–O–Cu 165 to 180°).", "Learned potentials relaxed some other structures of this formula and put them higher, and DFT didn't calculate them. The nearest is in space group Pmmm, and is estimated to lie about 75 meV per atom higher."]}, "run_times": {"relaxation_and_ground_state": ["The learned potential PET-MAD, first guess at the structure, which DFT may not use (26 atoms): 20 s on 4 vCPUs (AMD EPYC).", "r²SCAN single point, 4 runs (26 atoms): from 25 s (64 k-points, light settings) to 63 s (25 k-points, spin-polarised) on 4 vCPUs (Intel Xeon), summing to 2.8 min.", "r²SCAN single point, 10 runs: from 32 s (26 atoms, 64 k-points, spin-polarised, light settings) to 2.3 min (26 atoms, 243 k-points, spin-polarised) on 16 vCPUs (Intel Xeon), summing to 11 min.", "r²SCAN relaxation, 6 runs (26 atoms, 100 k-points, spin-polarised, 5 steps): 86 s to 3.9 min each on 16 vCPUs (Intel Xeon), summing to 13 min.", "r²SCAN single point with band energies (26 atoms, 243 k-points, bands at 184 k-points, spin-polarised): 4.4 min on 16 vCPUs (Intel Xeon).", "Together these used 8.0 vCPU-hours."]}}